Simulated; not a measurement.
{"formula": "Sr3Cu2Sn7", "space_group": "Cmmm", "property": "Mössbauer parameters", "of": {"nucleus": "119Sn"}, "method": {"name": "r²SCAN", "program": "dft", "known_error": "In our tests its isomer shifts missed 27 measured ones by 0.12 mm/s on average, and its splittings were typically a quarter off, and too large for tin(II)."}, "notes": ["The parameters are for atoms at rest. Velocities are for the γ ray of 23.87 keV. The splitting has the sign of eQVzz, for the excited level's tabulated quadrupole moment Q of −132 mb (Stone, IAEA, INDC(NDS)-0833, 2021). A site's number counts its element's sites in the structure's order.", "The isomer shift is against CaSnO₃ or SnO₂, from the density at the nucleus by a straight line that is fitted to the measured shifts of 27 sites. How well it ranks similar crystals hasn't been tested.", "Spin–orbit coupling is left out, which can move the gradients at and beside Sn. In our tests it moved some heavy elements' by next to nothing, and Bi's in Bi₂Se₃ by over half.", "Where the asymmetry is near 1, the signs and Vzz's axis say little.", "The remaining notes are on the crystal's structure and ground state.", "r²SCAN puts grey tin, the reference for Sn, about 0.1 eV per atom too far below white tin, the metal (against the real difference in Mehl et al., arXiv:2010.07168). So a metal's formation energy can be about 0.1 eV too high for each Sn atom, as our fit to measured intermetallics also finds, with a wide scatter. That changes its energy above the hull only where elemental Sn is a competing phase."], "structure": {"cell": {"a": 4.675, "b": 28.634, "c": 4.762}, "sites": [["Sr", "2a", 0, 0, 0], ["Sr", "4j", 0, 0.317, 0.5], ["Cu", "4i", 0, 0.1308, 0], ["Sn", "2c", 0.5, 0, 0.5], ["Sn", "4i", 0, 0.2207, 0], ["Sn", "4i", 0, 0.4125, 0], ["Sn", "4j", 0, 0.0868, 0.5]], "relaxed_in": "r²SCAN", "starting_structure": "a calculated one from the Alexandria database"}, "values": {"sites": {"Sn1": {"isomer_shift_mm_per_s": 2.72, "quadrupole_splitting_mm_per_s": -1.3, "Vzz_1e21_V_per_m2": 15.7, "asymmetry": 0.01, "Vzz_axis": "along b"}, "Sn2": {"isomer_shift_mm_per_s": 1.97, "quadrupole_splitting_mm_per_s": -1.04, "Vzz_1e21_V_per_m2": 11.6, "asymmetry": 0.68, "Vzz_axis": "along a"}, "Sn3": {"isomer_shift_mm_per_s": 2.29, "quadrupole_splitting_mm_per_s": -1.42, "Vzz_1e21_V_per_m2": 16.6, "asymmetry": 0.43, "Vzz_axis": "along c"}, "Sn4": {"isomer_shift_mm_per_s": 2.35, "quadrupole_splitting_mm_per_s": -1.27, "Vzz_1e21_V_per_m2": 13.8, "asymmetry": 0.83, "Vzz_axis": "along a"}}, "mean_isomer_shift_mm_per_s": 2.28}, "ground_state": {"method": "r²SCAN", "program": "dft", "energy_above_hull_meV_per_atom": 46, "magnetic_order": "none"}, "notes_on_the_results": {"notes": ["By Löwdin's projections, Sn1's valence shell holds 1.52 s and 2.36 p electrons, of which the p orbital along the axis of Vzz holds 0.66 electrons, and the two across it 0.85 each on average; Sn3's valence shell holds 1.49 s and 2.75 p electrons, of which the p orbital along the axis of Vzz holds 0.77 electrons, and the two across it 0.99 each on average; Sn4's valence shell holds 1.50 s and 2.69 p electrons, of which the p orbital along the axis of Vzz holds 0.78 electrons, and the two across it 0.96 each on average. These counts move charge from anions to cations, so they compare only between sites with like neighbours, and to about 0.03 electron. In our tests such counts followed large changes of a gradient, but not always those of about 10%. In a few test crystals an s electron was worth about +3.6 mm/s of shift, and a p electron −0.4."]}, "run_times": {"this_property": ["r²SCAN single point with electric field gradients, 2 runs (12 atoms): 15 s (432 k-points) and 19 s (630 k-points) on 16 vCPUs (AMD EPYC).", "r²SCAN single point (12 atoms, 432 k-points): 20 s on 16 vCPUs (AMD EPYC).", "Together these used 14 vCPU-minutes."]}}